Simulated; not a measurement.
{"formula": "Na4Pt3TiO8", "space_group": "C2/m", "property": "point defect", "of": {"defect": "S on O's site", "site": ["O", "4i", 0.1839, 0, 0.7488]}, "method": {"name": "HSE06 supercell at one k-point, with the atoms held where r²SCAN left them after a search in PBEsol, and corrected for its size", "program": "VASP 6.6.1, with our DFT code for the band gap and the permittivities, and pydefect 0.10.1 for the correction"}, "notes": ["An electron that might trap itself beside it wasn't sought. Only the nearest neighbours are listed, so longer bonds may be left out."], "caution": "Some of these results are doubtful; see the notes after them.", "structure": {"cell": {"a": 11.899, "b": 5.984, "c": 6.011, "beta": 114.91}, "sites": [["Na", "2a", 0, 0, 0], ["Na", "2b", 0, 0.5, 0], ["Na", "4f", 0.25, 0.25, 0.5], ["Pt", "2c", 0, 0, 0.5], ["Pt", "4e", 0.25, 0.25, 0], ["Ti", "2d", 0, 0.5, 0.5], ["O", "4i", 0.1839, 0, 0.7488], ["O", "4i", 0.3163, 0, 0.2503], ["O", "8j", 0.0395, 0.2603, 0.3245]], "relaxed_in": "r²SCAN", "starting_structure": "a calculated one from the Alexandria database"}, "values": {"host_band_gap_eV": 2.17, "stable_charges": null, "transition_levels": [{"charges": "+1/0", "above_valence_band_eV": null, "below_conduction_band_eV": null}]}, "ground_state": {"method": "r²SCAN", "program": "our DFT code", "energy_above_hull_meV_per_atom": 88, "magnetic_order": "none"}, "notes_on_the_results": {"notes": ["Charges from +2 to −2 were calculated, in a supercell of 80 atoms whose images lie 10.5 Å apart. There, at one mean-value k-point, away from Γ, VASP relaxed 17 defect structures with PBEsol, and then, with r²SCAN, the best at each charge that the defect held. A relaxation stops, often at its first step in the second functional, once it is predicted to gain under 4 meV more in the first or 8 meV in the second, and that gain is counted. One that runs out of steps may have up to 50 meV left. The size correction (after Kumagai and Oba) uses a static permittivity of 10 to 25 by axis. Of three sites it is on the one that is lowest at a charge of 0, by 0.86 and 1.83 eV in PBEsol. Its other charges were started only there, and on another site its levels may differ.", "VASP then ran HSE06 on two of the defect's structures and on the perfect cell, with the atoms held. Those are the states that were stable in r²SCAN or might become so, and the hybrid hasn't tested any other charge. The valence-band top is the perfect cell's highest level, moved by r²SCAN's step from its k-point to the true top, and the gap of 2.2 eV is HSE06's by our DFT code. These values leave out spin–orbit coupling, which narrows the ground state's gap by 0.02 eV.", "The study in r²SCAN has these doubts. A hole traps itself beside it by 0.28 eV, and in the perfect crystal by perhaps 0.28 eV, so the defect hardly binds it, and the energy and levels at a charge of +1 aren't counted. The hybrid ran only on its structures, so a level beside a charge of +1 isn't settled here either.", "A carrier is widely spread in the hybrid. In so small a cell its exchange with itself and the size correction then make its level too deep, so that isn't settled.", "As the Fermi level rises through the gap, the defect's charge seems to go from +1 to 0. (+1/0) isn't settled, and came out 0.21 eV above the valence-band top and 1.96 eV below the conduction-band bottom. No negative state was found to be stable in the gap.", "Counting from the valence-band top, the study from r²SCAN's energies, in the same gap, has (+1/0) at 0.28 eV. That study's energy at a charge of +1 isn't plain r²SCAN's, whose self-interaction tends to spread a carrier. The trapped hole's energy is taken from its orbital, as calculated in the same structure without that carrier. Not all of that study's levels are settled.", "At a charge of 0, it has 3 Pt at 2.15 to 2.25 Å and 2 Na at 2.59 Å, where O had 3 Pt at 2.03 to 2.07 Å and 2 Na at 2.47 Å. At a charge of +1, with one unpaired electron and 70% of the atoms' spin on one O and two Pt, it has 3 Pt at 2.17 to 2.24 Å and 2 Na at 2.58 Å, where O had 3 Pt at 2.03 to 2.07 Å and 2 Na at 2.47 Å.", "At a charge of +1 a carrier has a wide orbital, which in so small a cell gains up to 0.13 eV too much by exchange with itself, so it may be bound that much less.", "The remaining notes are on the crystal's structure and ground state.", "In our tests on compounds of Rh, Ir, Pd, Pt or Au with oxygen or a halogen, so narrow a gap in r²SCAN was typically 45 to 65% narrower than HSE06's, which may itself be too wide."], "on_the_method": {"known_error": "This sort of defect wasn't checked systematically, but donors' levels deeper than 0.1 eV were 0.3 eV from measured ones on average, and anion vacancies' 0.5 eV."}}, "run_times": {"this_property": ["Our DFT code, r²SCAN single point (16 atoms, 48 k-points): 20 s on 4 vCPUs (Intel Xeon).", "Our DFT code, HSE06 single point with band energies (16 atoms, 100 k-points, bands at 1 k-point): 60 s on 16 vCPUs (AMD EPYC).", "Our DFT code, r²SCAN single point with band energies (16 atoms, 5×5×5 k-mesh, bands at 4 k-points): 26 s on 4 vCPUs (Intel Xeon).", "Our DFT code, r²SCAN DFPT Γ-point phonons, permittivity and Born charges with their ground state (16 atoms, 120 k-points, further k-points of its own for the field's response): 77 s on 16 vCPUs (AMD EPYC).", "pydefect, finite-size charge corrections, 27 runs: 2 to 3 s each on 4 vCPUs, summing to 66 s.", "Its runs, timed or not, include those on the perfect crystal, and the semilocal search for the defect's structures."]}}